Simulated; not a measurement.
{"formula": "Y8CP3Se3", "space_group": "R-3m", "property": "orbital make-up of the electronic states", "method": {"name": "r²SCAN, with Löwdin's projections of the states", "program": "our DFT code", "known_error": "In our tests on 61 crystals, our DFT code and VASP agreed within 0.05 eV on a centre and 1 point on a share nine times in ten, but another choice of orbitals often changes a share by 10 to 60% of itself, and typically moves a centre by 0.1 eV, or by 0.3 for an early metal's d and 0.7 for a metal's p."}, "notes": ["Our DFT code projects the states on free atoms' orbitals, made orthogonal by Löwdin's method, and our own script averages over energy, so counts and shares are approximate.", "A shell's centre is the mean energy of the middle 80% of its filled states, over all its element's atoms, and its marks are the means around their 10% and 90% points. Its count includes its share of the bonds, so a formally empty shell has one too.", "Energies are from the Fermi level, and states are counted down to −17 eV. A shell may have gaps between its marks, so its centre is a mean and needn't be a level. Weight in a distant band can pull a mark far out, and the centre too.", "Densities of states are of both spins, and are converged to about 5%, except beside narrow peaks and in dips. Those at the Fermi level are averaged over about 0.1 eV, so beside a steep edge they take in its tail.", "The rest of the states lies in shells that aren't named, such as most elements' outer s, or in no orbital, as between the atoms. Most metals' empty p shells aren't projected on, so their neighbours' counts and shares take in part of that weight.", "The d shell of Y is wide enough to take in part of the neighbours' states, so its weight in the filled states and at the Fermi level can be too high.", "These states are calculated without spin–orbit coupling, which would split Se 4p."], "values": {"filled_shells": {"Y 4d": {"electrons_per_atom": 2.0, "centre_eV": null, "lower_mark_eV": null, "upper_mark_eV": -0.3}, "C 2p": {"electrons_per_atom": 3.4, "centre_eV": -2.22, "lower_mark_eV": -2.8, "upper_mark_eV": -2.1}, "P 3p": {"electrons_per_atom": 3.9, "centre_eV": -3.23, "lower_mark_eV": -4.4, "upper_mark_eV": -2.4}, "Se 4p": {"electrons_per_atom": 4.6, "centre_eV": -4.65, "lower_mark_eV": -5.5, "upper_mark_eV": -3.3}}, "states_at_the_fermi_level_per_eV_per_atom": 0.44, "mean_states_per_eV_per_atom_in_ranges_from_the_fermi_level": {"−1.5 to 0 eV": 0.22, "−0.3 to 0 eV": 0.54, "0 to 0.3 eV": 0.44, "0 to 1.5 eV": 0.42}, "shares_at_the_fermi_level_percent": {"Y 4d": 83, "Se 4p": 4, "P 3p": 4, "C 2p": 1, "the rest": 9}, "states_at_the_fermi_level_per_eV_per_atom_of_its_element": {"Y 4d": 0.68, "C 2p": 0.045, "P 3p": 0.077, "Se 4p": 0.077}}, "structure": {"cell": {"a": 7.934, "c": 19.87}, "sites": [["Y", "6c", 0, 0, 0.2571], ["Y", "18h", 0.155, 0.845, 0.0723], ["C", "3a", 0, 0, 0], ["P", "9e", 0.5, 0, 0], ["Se", "9d", 0.5, 0, 0.5]], "relaxed_in": "r²SCAN", "starting_structure": "a calculated one from the Alexandria database"}, "ground_state": {"method": "r²SCAN", "program": "our DFT code", "energy_above_hull_meV_per_atom": 42, "magnetic_order": "none"}, "notes_on_the_results": {"notes": ["Part of Y 4d lies far down, among the s bands, which pull its lower mark down to −9.1 eV, and can pull its centre too, which comes out at −3.18 eV, so neither is given as a value.", "Within 1.5 eV of the Fermi level the density of states, per eV and atom and averaged over about 0.1 eV, is highest (0.63) at +1.25 eV. Unaveraged, it is under 0.002, as in a gap or a very light band, from about −1.97 to −1.17 eV."]}, "run_times": {"this_property": ["Our DFT code, r²SCAN single point with density of states (15 atoms, 6×6×6 k-mesh, 10×10×10 k-mesh for the density of states): 22 s on 16 vCPUs (AMD EPYC)."]}}